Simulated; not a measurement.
{"formula": "Cs3Pb2SnCl9", "space_group": "P-3m1", "property": "relaxed structure and formation energy", "method": {"name": "r²SCAN+rVV10", "program": "dft"}, "notes": ["A learned potential took the relaxation's first steps, and DFT finished it. No distortion of lower symmetry was looked for, except any that an order of spins or orbitals brings, so the crystal may be unstable against one.", "The values with spin–orbit coupling rest on a further run, with no atom moved. All the others leave it out. In our tests on four compounds of Pb, formation energies lay 0.12 eV per atom below measured enthalpies on average without the coupling, and 0.03 below with it.", "The hull is built from a list of measured and predicted phases of these elements, in the same method. Most of those were relaxed by a learned potential and then loosely by DFT, which in a few left the potential's cell as it was.", "Without spin–orbit coupling, which lowers free atoms of Tl, Pb, Bi and Po, the cohesive energy is too high.", "A label such as Cs1 counts that element's sites, in the structure's order.", "The formation energy is relative to bcc Cs, fcc Pb, grey Sn and Cl₂ molecules.", "Our list of phases has no other structure of this formula, so none was compared.", "Without spin–orbit coupling, the gap in r²SCAN+rVV10 of a compound of Pb, Bi or Po can be far wider than the real one, as it is in PbTe and Bi₂Te₃.", "With spin–orbit coupling a gap in r²SCAN+rVV10 is usually too narrow, so it needn't be nearer the real one than the gap without."], "structure": {"cell": {"a": 7.91, "c": 9.687}, "sites": [["Cs", "1a", 0, 0, 0], ["Cs", "2d", "1/3", "2/3", 0.3334], ["Pb", "2d", "1/3", "2/3", 0.8305], ["Sn", "1b", 0, 0, 0.5], ["Cl", "3e", 0.5, 0, 0], ["Cl", "6i", 0.1646, 0.8354, 0.6641]], "relaxed_in": "r²SCAN+rVV10", "before_relaxation": {"source": "a calculated one from the Alexandria database", "space_group": "P-3m1", "cell": {"a": 8.053, "c": 9.869}, "sites": [["Cs", "1a", 0, 0, 0], ["Cs", "2d", "1/3", "2/3", 0.3334], ["Pb", "2d", "1/3", "2/3", 0.8307], ["Sn", "1b", 0, 0, 0.5], ["Cl", "3e", 0.5, 0, 0], ["Cl", "6i", 0.1647, 0.8353, 0.6641]]}}, "values": {"formation_energy_eV_per_atom": -1.771, "energy_above_hull_meV_per_atom": 28, "cohesive_energy_eV_per_atom": 3.36, "band_gap_eV": 1.74, "gap_is_direct": true, "least_direct_gap_eV": 1.74, "density_g_per_cm3": 3.96, "volume_Å3_per_atom": 35.0, "magnetic_order": "none", "formation_energy_with_spin_orbit_eV_per_atom": -1.73, "band_gap_with_spin_orbit_eV": 0.75, "least_direct_gap_with_spin_orbit_eV": 0.75, "dimensions_of_bonding": 3, "is_polar": false, "nearest_neighbours_Å": {"Sn–Cl": 2.76, "Pb–Cl": 2.81, "Cs–Cl": 3.95}, "neighbours": {"Cs1": "12 Cl at 3.96 Å [CsCl₁₂ cuboctahedron]", "Cs2": "12 Cl (3 at 3.95 and 9 at 3.96 Å) [CsCl₁₂ cuboctahedron]", "Pb": "6 Cl (3 at 2.81 and 3 at 2.82 Å) [PbCl₆ octahedron]", "Sn": "6 Cl at 2.76 Å [SnCl₆ octahedron]", "Cl1": "2 Pb at 2.81 Å (180° apart) and 4 Cs at 3.96 Å", "Cl2": "1 Sn at 2.76 Å, 1 Pb at 2.82 Å (Sn–Cl–Pb 180°) and 4 Cs (1 at 3.95 and 3 at 3.96 Å)"}, "lowest_mixture_of_other_formulas": [{"formula": "CsPb2Cl5", "space_group": "I4/mcm", "share_of_atoms": 0.457, "formation_energy_eV_per_atom": -1.71, "structure_is_from": "the Materials Project"}, {"formula": "CsSnCl3", "space_group": "P2_1/c", "share_of_atoms": 0.333, "formation_energy_eV_per_atom": -1.724, "structure_is_from": "the Materials Project"}, {"formula": "Cs4PbCl6", "space_group": "R-3c", "share_of_atoms": 0.209, "formation_energy_eV_per_atom": -2.113, "structure_is_from": "the Materials Project"}], "energy_above_that_mixture_meV_per_atom": 28}, "notes_on_the_results": {"notes": ["Through its 6 Cl, Pb shares corners with 3 Pb (Pb–Cl–Pb 180°) and 3 Sn. Through its 6 Cl, Sn shares corners with 6 Pb. That count leaves out Cs.", "No moments survive from a start with parallel spins.", "The band gap is direct, at A."], "on_the_method": {"known_error": "On compounds with a large volume per atom in our tests, it missed measured formation enthalpies by 0.06 eV per atom and volumes by 1.7% on average. Its competing phases and elements may have used any of our builds. Put on one zero, their energies agreed within 0.13 meV per atom in nine of ten, but about one magnetic run in fifty ended in another state."}}, "run_times": {"relaxation_and_ground_state": ["The learned potential PET-MAD, first guess at the structure, which DFT may not use (15 atoms): 12 s on 4 vCPUs (AMD EPYC).", "r²SCAN+rVV10 single point, 2 runs (15 atoms, 18 k-points): 16 s and 31 s (spin-polarised) on 4 vCPUs (Intel Xeon).", "r²SCAN+rVV10 relaxation (15 atoms, 18 k-points, 5 steps): 37 s on 4 vCPUs (Intel Xeon).", "r²SCAN+rVV10 relaxation (15 atoms, 100 k-points, 2 steps): 17 s on 16 vCPUs (Intel Xeon).", "r²SCAN+rVV10 single point with band energies (15 atoms, 18 k-points, bands at 44 k-points): 7 s on 16 vCPUs (AMD EPYC).", "r²SCAN+rVV10 single point with band energies (15 atoms, 18 k-points, bands at 11 k-points): 25 s on 4 vCPUs (Intel Xeon).", "r²SCAN+rVV10+SOC single point with band energies, 2 runs (15 atoms, 18 k-points): 18 s (with a search for the band edges over many further k-points) and 21 s (bands at 7 k-points) on 16 vCPUs (Intel Xeon).", "Together these used 25 vCPU-minutes."]}}